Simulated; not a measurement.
{"fragment": "Ti(NH)I", "formula": "TiHNI", "face": "TiN(100)", "about": "Part of a network of reactions for the thermal atomic layer deposition of TiN on itself. The slab was cut from the crystal at rev-vdW-DF2's lattice (a = 4.230 Å), and is 6.4 Å thick, with its lowest 50% of atoms held and N and Ti outermost. In rev-vdW-DF2 it had the lowest surface energy of 6 endings with the film's own formula, of 6 low-index faces that aren't polar, each in its smallest cell. In rev-vdW-DF2's tests of this slab with Cl, CO and an adatom, a finer k-mesh than the energies' moved an energy of adsorption by up to 0.03 eV (1.4%), a wider cell (where the site was the same) by 0.010 eV (0.5%), and more held layers by 0.12 eV (6.2%), where the percentages are of those energies' mean size. Its low work function can bring the program's warning of density in the vacuum, but 7.5 Å more vacuum moved the energies of NH₃, NH₂ and Br by under 0.001 eV (0.1% of their binding). Vibrations are taken on a rigid slab, so by the reduced mass the stretch of a bond to one of its N, other than H's, can be a quarter or more too low.", "method": "Plane-wave PAW DFT. rev-vdW-DF2 made the structures and vibrations, from starts that learned potentials proposed, and r²SCAN+rVV10, optB88-vdW and RPBE are single points on those structures. optB88-vdW is close kin to rev-vdW-DF2, so their agreement shows little, and RPBE has no dispersion, so it binds large fragments too weakly. A star marks what is adsorbed. Each fragment is alone in its cell on a clean face, where a film that grows is crowded and rough. Energies are electronic, with no zero-point energy unless they say so. The slab is Ti48N48, with its lowest 48 atoms held, in a cell of 1.07 nm² by 22.5 Å, with a dipole correction. Its k-mesh is 2×2 shifted for structures and 3×3 for energies, which are extrapolated from a Gaussian smearing of 0.2 eV. Each energy had a search for lower electronic states. rev-vdW-DF2's also tested for a magnet, and the other methods have spin only where it found one. Free molecules and solids were relaxed in rev-vdW-DF2 too, in cells and meshes of their own, and each method has one cutoff for them and the slab. Atoms count as bonded within 1.22 times the sum of their covalent radii plus 0.1 Å, and hollows of different stacking aren't told apart. Wavenumbers are with the slab held still, so by the reduced mass the stretch of a bond to one of its atoms is too low, by up to about half where that atom is much the lighter.", "search": "The learned potential PET-MAD relaxed 112 starts, which were made by docking it at random sites. It then tried 64 changes to the lowest. Another learned potential relaxed 144 more starts. DFT relaxed 2 of the proposed structures.", "known_errors": ["Against 9 binding energies of H, O and small molecules on Ru, Rh and Ir, derived from measurements, the mean absolute error was 0.33 eV (29% of the mean size) in rev-vdW-DF2, 0.49 (43%) in r²SCAN+rVV10, 0.33 (29%) in optB88-vdW and 0.29 (25%) in RPBE. In rev-vdW-DF2, all of them were too strong. RPBE's error is mostly that of NH₃ and two alkanes, which it binds too weakly or not at all. In rev-vdW-DF2, 7 differences between them of over 0.2 eV (0.61 on average) were 25% off, and 100% had the right sign. So rev-vdW-DF2 missed our pass mark (0.2 eV and 25%, with differences under 50% off and 85% right in sign). Trends between faces are barely tested. No measured case had a halogen, a precursor or a large ligand, or was on Mo or a compound.", "In all 26 whole reactions that were checked against tabulated enthalpies (of metal halides, carbonyls and RuO₄), all four methods put the way from the gaseous precursor to the film too far uphill, by a mean 1.6 to 1.9 eV a molecule (47% to 57% of the mean size). Their spread doesn't show this error, and how it's shared among the steps is unknown.", "A random 75 early fragments were searched again, about three times as hard and from another seed. In rev-vdW-DF2 that found a state over 0.1 eV lower (3% of a mean formation energy) in 6 of them, by at most 0.8 eV. The larger ones among them had had about 50 to 65 starts on PET-MAD, where later ones have 112."], "formation_energy_eV": {"reaction": "Ti(solid) + HI(g) + NH3(g) → Ti(NH)I* + 1.5 H2(g)", "rev-vdW-DF2": -2.45, "r²SCAN+rVV10": -2.82, "optB88-vdW": -2.71, "RPBE": -1.57, "range": "1.25 eV, 52% of their mean size (0.37 eV without RPBE)", "signs": "agree"}, "in_rev-vdW-DF2": {"bonded": "Ti to 1 N and 4 Ti; I to 1 Ti; N to 1 Ti", "bonds_to_the_slab_Å": {"Ti1–N(s)": [1.92], "Ti1–Ti(s)": [2.81, 3.02, 3.02, 3.08], "I2–Ti(s)": [3.11], "N3–Ti(s)": [2.07]}, "own_bonds_Å": {"Ti1–I2": 2.7, "Ti1–N3": 1.82, "N3–H4": 1.02}, "bader_charge_e": -0.27, "bader_charges_e": {"Ti1": 1.35, "I2": -0.64, "N3": -1.34, "H4": 0.36}, "work_function_eV": {"clean": 3.17, "with_it": 3.8}, "d_band_centre_of_the_bonded_atoms_when_clean_eV": 0.79, "moment_of_the_cell_μB": 0.53, "largest_move_of_a_slab_atom_Å": 0.23, "wavenumbers_cm-1": "29 51 85 88 158 208 298 395 425 545 738 3437", "structure_Å": "Ti1 0.00 0.00 1.95; I2 -2.43 -0.48 3.03; N3 1.78 0.36 2.12; H4 2.58 0.51 2.73; Ti(s) 0.32 -2.18 -0.10; Ti(s) -0.54 2.14 -0.10; Ti(s) 2.05 0.41 0.06; Ti(s) -2.27 -0.45 -0.07; N(s) -0.11 -0.02 0.03"}, "run_times": ["a search for a fragment's poses with the learned potential PET-MAD (100 atoms): 364 s on 16 vCPUs (AMD EPYC).", "relaxations with a learned potential, and not DFT (100 atoms): 27 s on one shared H100.", "rev-vdW-DF2 relaxation of a slab, 3 runs (96 to 100 atoms): 72 to 754 s each on 16 vCPUs (AMD EPYC, Intel Xeon).", "rev-vdW-DF2 single point on a slab, with a search for lower electronic states, 3 runs (96 to 100 atoms): 50 to 317 s each on 16 vCPUs (AMD EPYC, Intel Xeon).", "r²SCAN+rVV10 single point on a slab, with a search for lower electronic states, 2 runs (96 to 100 atoms): 131 to 463 s each on 16 vCPUs (AMD EPYC).", "optB88-vdW single point on a slab, with a search for lower electronic states, 2 runs (96 to 100 atoms): 105 to 507 s each on 16 vCPUs (AMD EPYC, Intel Xeon).", "RPBE single point on a slab, with a search for lower electronic states, 2 runs (96 to 100 atoms): 47 to 520 s each on 16 vCPUs (Intel Xeon).", "rev-vdW-DF2 force constants of an adsorbate by finite differences in the DFT code (100 atoms): 1,009 s on 16 vCPUs (Intel Xeon)."]}